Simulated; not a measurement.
{"formula": "LaC6N9", "space_group": "Cmcm", "property": "vacancy", "of": {"defect": "N vacancy", "site": ["N", "8f", 0, 0.3412, 0.0098], "charge": 0}, "method": {"name": "r²SCAN supercell, relaxed in a fixed cell", "program": "dft", "known_error": "In 25 pure metals the vacancy's energy was 0.3 eV from the measured one on average and up to 1.1 eV off, and five vacancies other than O's in compounds with a gap were 0.2 to 1.1 eV too low; no alloy or metallic compound was checked, and of magnetic compounds only two oxides, whose O vacancies were 0.3 and 0.9 eV too high."}, "notes": ["It is in a supercell of 96 atoms that repeats every 10.4 Å.", "Only the neutral defect was calculated, though in a crystal with a gap a charged one may cost less.", "An element's sites are numbered in the order in which the structure lists them.", "The remaining notes are on the crystal's structure and ground state.", "The gap in r²SCAN is typically 20 to 30% too narrow, by our tests."], "caution": "Some of these results are doubtful; see the notes after them.", "values": {"formation_energy_with_its_atom_put_in_its_element_eV": 1.92, "the_same_with_no_atom_moved_eV": 3.52, "element_as": "N₂ molecules", "change_of_net_moment_muB": 1.0}, "structure": {"cell": {"a": 7.965, "b": 11.714, "c": 10.372}, "sites": [["La", "4c", 0, 0.2131, 0.25], ["C", "8g", 0.1408, 0.9137, 0.25], ["C", "16h", 0.1418, 0.3556, 0.5497], ["N", "4c", 0, 0.9696, 0.25], ["N", "8f", 0, 0.3412, 0.0098], ["N", "8g", 0.2284, 0.3692, 0.25], ["N", "16h", 0.225, 0.1349, 0.0949]], "relaxed_in": "r²SCAN", "starting_structure": "a calculated one from the Materials Project"}, "ground_state": {"method": "r²SCAN", "program": "dft", "energy_above_hull_meV_per_atom": 279, "magnetic_order": "none"}, "notes_on_the_results": {"notes": ["Of the sites that DFT relaxed, the cheapest is N2.", "Relaxing moves the nearest atoms: 2 C by 0.19 Å outwards. That counts only the distance from the site, and the whole move is up to 0.84 Å. The distances that shorten by 0.4 Å or more, to under 3.6 Å, are 1 C–C from 2.26 to 1.33 Å, 2 C–N from 3.36 to 2.52 Å, 2 C–C from 4.16 to 3.52 Å and 2 C–N from 3.84 to 3.43 Å.", "The crystal's gap in r²SCAN is 4.11 eV, and the vacancy leaves 1.0 electrons in it, about 2.7 eV above the valence band, and 2.0 empty states in it, about 3.3 eV above the valence band, and 1.0 empty states in it, about 3.7 eV above the valence band.", "A learned potential (PET-OMat) gave DFT its first guesses, and found no other low minimum by pushing the atoms around this vacancy. Also relaxed: N1 from its first guess, 0.08 eV higher (its largest move is C's 0.79 Å, its shortest new contact is C–C at 1.33 Å and its highest filled level lies about 2.7 eV above the valence band); N4, 1.10 eV higher (its largest move is N's 1.20 Å, its shortest new contact is C–La at 2.70 Å and its highest filled level lies about 2.7 eV above the valence band); N3, 1.19 eV higher (its largest move is N's 1.14 Å, its shortest new contact is C–La at 2.71 Å and its highest filled level lies about 2.7 eV above the valence band); N2 from the undistorted crystal, 1.28 eV higher; N1 from the undistorted crystal, 1.31 eV higher.", "The crystal lies above a mixture that has elemental N, so N's chemical potential in it may be above the element's, which would raise the energy by as much."]}, "run_times": {"this_property": ["The learned potential PET-OMat, relaxations of a supercell with a vacancy (95 atoms, 4 defect positions): 6.0 min on 16 vCPUs (AMD EPYC).", "r²SCAN relaxation in a fixed cell, 17 runs (6 k-points): from 31 s (95 atoms, 7 steps) to 89 s (95 atoms, spin-polarised, 11 steps) on 16 vCPUs (AMD EPYC), summing to 15 min.", "r²SCAN single point, 22 runs (95 atoms, spin-polarised): from 25 s (6 k-points) to 73 s (16 k-points) on 16 vCPUs, summing to 13 min.", "r²SCAN single point, 2 runs (32 atoms): 11 s (18 k-points) and 18 s (48 k-points) on 4 vCPUs (AMD EPYC).", "Together these used 9.3 vCPU-hours.", "Its runs, timed or not, include those on the perfect crystal, but not any shared ones behind its element's energy."]}}